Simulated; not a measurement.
{"title": "Ge₂H₆(g) + H* → GeH₃* + GeH₄(g), at a surface Ge atom on H-covered Ge(001)-2×1", "sort": "exchange with a surface group", "process": "epitaxy on Ge from the vapour, or its doping, pretreatment or contamination", "equation": "Ge₂H₆(g) + H* → GeH₃* + GeH₄(g)", "surface": "H-covered Ge(001)-2×1: rows of dimers, eight to a cell. Each dangling bond bears H. The site is a surface Ge atom. In the equation, * marks a group on the surface.", "molecules": ["digermane"], "series": [{"series": "exchange with a surface group, as the crystal changes (reaction: Ge₂H₆(g) + H* → GeH₃* + GeH₄(g); face: (001)-2×1; cover of the other sites: H)", "what_changes": "the crystal", "here": "Ge, at a surface Ge atom"}, {"series": "exchange with a surface group, as the reaction changes (crystal: Ge; face: (001)-2×1; cover of the other sites: H; at a surface Ge atom)", "what_changes": "the reaction", "here": "Ge₂H₆(g) + H* → GeH₃* + GeH₄(g)"}, {"series": "exchange with a surface group, as the face changes (reaction: Ge₂H₆(g) + H* → GeH₃* + GeH₄(g); crystal: Ge; cover of the other sites: H; at a surface Ge atom)", "what_changes": "the face", "here": "(001)-2×1"}, {"series": "exchange with a surface group, as the site's atoms change (reaction: Ge₂H₆(g) + H* → GeH₃* + GeH₄(g); crystal: Ge; face: (001)-2×1; cover of the other sites: H)", "what_changes": "the site's atoms", "here": "at a surface Ge atom"}], "method": {"slab": "The slab has 7 atomic layers, and was built at the bulk's r²SCAN+rVV10 lattice constants. Its lowest two layers are held, as is the underside's ending of H. The top's reconstruction and cover were chosen, and weren't tested against others. For this record DFT relaxed all but the 64 held atoms of the slab's 160 (Ge₁₁₂H₄₈), in a periodic cell of 16.00 by 16.00 Å at 90° (2.56 nm²) that is 27.5 Å high.", "dft": "Plane-wave PAW DFT in our DFT code, with a cutoff of 510 eV (around which the plane waves fade out), the single k-point (0.25, 0.25), Gaussian smearing of 0.02 eV and a dipole correction. Each gas is one molecule in a box, at the same cutoff. Structures were converged on r²SCAN+rVV10's own forces, to 0.03 eV/Å unless a doubt says otherwise, by our optimiser, in which a learned potential only chooses the next point. Each energy is then a single point with a search for lower electronic states, magnetic ones included. The values in HSE06-D3(BJ), rev-vdW-DF2, RPBE and ωB97M-V are such single points on r²SCAN+rVV10's structures, and not those methods' own minima or saddles. RPBE has no dispersion term, so can put a state that dispersion binds, as it does a large adsorbed molecule, far too high.", "search": "Paths were searched with the potential PET-MAD (PET-MAD-S 1.6, learned from r²SCAN without spin), with D3(BJ) added. From 2 choices of reacting atoms it relaxed 144 poses with the bonds half made, tried to climb from 17 of them to saddles, and drove the bonds from 10 other starts, and found 4 paths, repeats included. The choices were of these sorts: the two bonds swap partners; the molecule's Ge atom gives one of its own H atoms to the leaving group, and takes the surface's. 4 of the lowest paths were then tried in DFT. The record gives one that runs downhill from the gas if there is one, and otherwise the lowest, preferring those without side reactions. Each saddle has a negative curvature in DFT, and was followed down on both sides. A lower path, or another reaction altogether, may exist. Any barrier between the gas and the path's start wasn't searched for in DFT.", "clusters": "A value “on a cluster” is the slab's in ωB97M-V, plus the named method's less ωB97M-V's on H16Ge6, which is cut from each structure around the reacting atoms, with H on its 8 cut bonds. A gas is its own cluster. Those runs are our DFT code's, all-electron and scalar-relativistic, with the functionals in x2c-TZVPPall with added diffuse functions, and with no counterpoise correction. CCSD(T) is on restricted Hartree–Fock orbitals, with a frozen core and frozen natural orbitals, in x2c-TZVPPall, and MP2 adds the step to x2c-QZVPPall with diffuse functions, without extrapolating. Whatever the cluster leaves out, such as most of a molecule's binding by dispersion, stays the hybrid's. As a test of the cut, the change from r²SCAN+rVV10 to ωB97M-V in the barrier differs by 0.05 eV between cluster and slab, or 3% of that value.", "zero_point_terms": "They are harmonic, from the vibrations of 14 atoms at and around the reacting bonds, with all the others held. Each is for r²SCAN+rVV10's own states, and needn't suit a method whose value is between others.", "warnings": "The optimiser's points go through the program's interface for dynamics, which can warn of a trajectory's energy whenever the search jumps to an unrelated structure. A real change of electronic state at a given structure shows against its single point, and is then listed as a doubt."}, "known_errors": ["This sort of step hasn't been checked against measurements. Where 17 of our saddles' energies from the gas were set against experiments, mostly for small molecules on silicon and metals, r²SCAN+rVV10 was off by 0.38 eV on average (70% of their mean size), and too low in 16. On the same structures the error was 0.30 eV (55%) in rev-vdW-DF2, 0.28 eV (51%) in RPBE.", "In 94 random steps of this kind, a second search with two to four times the tries found a path more than 0.1 eV lower, or one with no barrier, in 6, where barriers averaged 1.0 eV. Six slower ones hadn't ended, and neither search can find a mechanism that wasn't among its routes.", "On our structures, mostly of non-metals, VASP's single points repeated 133 of r²SCAN+rVV10's barriers to 0.008 eV on average (1% of their mean size), and 159 reaction energies to 0.012 eV (1%). A finer k-mesh moved such values by under 0.01 eV on average (under 1%), and by 0.17 eV at most.", "Energies are electronic ones, extrapolated to no smearing, with no zero-point, thermal or entropy terms and no spin–orbit coupling. They hold for this slab and coverage, and the slab's size wasn't varied for this case."], "reacting_bonds": {"site_and_mechanism": "the molecule's Ge atom gives one of its own H atoms to the leaving group, and takes the surface's", "bonds_to_form": ["Ge161–Ge11", "Ge161–H159", "H166–Ge162"], "bonds_to_break": ["Ge161–Ge162", "Ge161–H166", "Ge11–H159"]}, "outcome": "Two saddles were found on the path.", "values": [{"quantity": "barrier", "definition": "The energy of saddle 1 less that of the path's start. It's the path's largest rise from a minimum to a later saddle.", "eV": {"r²SCAN+rVV10": 1.63, "CCSD(T) on a cluster": 1.84, "HSE06-D3(BJ)": 1.7, "rev-vdW-DF2": 1.43, "RPBE": 1.23, "ωB97M-V": 1.84}, "agreement": "The slab's 4 methods with dispersion span 0.41 eV, or 25% of r²SCAN+rVV10's value.", "zero_point_term_to_add_eV": {"r²SCAN+rVV10": -0.1}}, {"quantity": "saddle's energy from the gas", "definition": "The energy of saddle 1 less that of the reactants apart. It's negative where the saddle lies below the gas's level.", "eV": {"r²SCAN+rVV10": 1.25, "CCSD(T) on a cluster": 1.32, "HSE06-D3(BJ)": 1.13, "rev-vdW-DF2": 1.1, "RPBE": 1.61, "ωB97M-V": 1.32}, "agreement": "The slab's 4 methods with dispersion agree on the sign, and span 0.22 eV, or 18% of r²SCAN+rVV10's value. RPBE, without dispersion, has the same sign as r²SCAN+rVV10.", "zero_point_term_to_add_eV": {"r²SCAN+rVV10": -0.07}}, {"quantity": "reverse barrier", "definition": "The energy of saddle 1 less that of the path's end. It's the largest such rise on the way back from the path's end.", "eV": {"r²SCAN+rVV10": 1.75, "CCSD(T) on a cluster": 1.95, "HSE06-D3(BJ)": 1.85, "rev-vdW-DF2": 1.6, "RPBE": 1.54, "ωB97M-V": 1.91}, "agreement": "The slab's 4 methods with dispersion span 0.31 eV, or 18% of r²SCAN+rVV10's value.", "zero_point_term_to_add_eV": {"r²SCAN+rVV10": -0.09}}, {"quantity": "largest rise", "definition": "Each method's own largest rise from one state to a later one, between the reactants and the products, among the states that it calculated. In r²SCAN+rVV10 it's from the path's start to saddle 1.", "eV": {"r²SCAN+rVV10": 1.63, "CCSD(T) on a cluster": 1.84, "HSE06-D3(BJ)": 1.7, "rev-vdW-DF2": 1.43, "RPBE": 1.61, "ωB97M-V": 1.84}, "agreement": "The slab's 4 methods with dispersion span 0.41 eV, or 25% of r²SCAN+rVV10's value.", "zero_point_term_to_add_eV": {"r²SCAN+rVV10": -0.1}}, {"quantity": "adsorption energy", "definition": "The energy of the path's start less that of the reactants apart. It's negative where the gas binds, before it reacts. Only places near the reacting sites were searched.", "eV": {"r²SCAN+rVV10": -0.38, "CCSD(T) on a cluster": -0.51, "HSE06-D3(BJ)": -0.57, "rev-vdW-DF2": -0.33, "RPBE": 0.38, "ωB97M-V": -0.51}, "agreement": "The slab's 4 methods with dispersion agree on the sign, and span 0.24 eV, or 63% of r²SCAN+rVV10's value. RPBE, without dispersion, has the opposite sign to r²SCAN+rVV10.", "zero_point_term_to_add_eV": {"r²SCAN+rVV10": 0.02}}, {"quantity": "reaction energy", "definition": "The energy of the products apart less that of the reactants apart. It's negative where the step releases energy. The surface after was relaxed from this path's end, and may not be in its lowest form.", "eV": {"r²SCAN+rVV10": -0.28, "CCSD(T) on a cluster": -0.33, "HSE06-D3(BJ)": -0.39, "rev-vdW-DF2": -0.3, "RPBE": -0.11, "ωB97M-V": -0.3}, "agreement": "The slab's 4 methods with dispersion agree on the sign, and span 0.11 eV, or 39% of r²SCAN+rVV10's value. RPBE, without dispersion, has the same sign as r²SCAN+rVV10.", "zero_point_term_to_add_eV": {"r²SCAN+rVV10": -0.01}}, {"quantity": "reaction energy before anything leaves", "definition": "The energy of the path's end less that of the reactants apart.", "eV": {"r²SCAN+rVV10": -0.5, "CCSD(T) on a cluster": -0.62, "HSE06-D3(BJ)": -0.72, "rev-vdW-DF2": -0.5, "RPBE": 0.08, "ωB97M-V": -0.59}, "agreement": "The slab's 4 methods with dispersion agree on the sign, and span 0.22 eV, or 44% of r²SCAN+rVV10's value. RPBE, without dispersion, has the opposite sign to r²SCAN+rVV10.", "zero_point_term_to_add_eV": {"r²SCAN+rVV10": 0.02}}, {"quantity": "desorption energy of what leaves", "definition": "The energy of the products apart less that of the path's end. It includes the surface's relaxation afterwards, and no barrier to it was searched for.", "eV": {"r²SCAN+rVV10": 0.22, "CCSD(T) on a cluster": 0.3, "HSE06-D3(BJ)": 0.33, "rev-vdW-DF2": 0.2, "RPBE": -0.19, "ωB97M-V": 0.29}, "agreement": "The slab's 4 methods with dispersion agree on the sign, and span 0.13 eV, or 59% of r²SCAN+rVV10's value. RPBE, without dispersion, has the opposite sign to r²SCAN+rVV10.", "zero_point_term_to_add_eV": {"r²SCAN+rVV10": -0.03}}], "rate_constants": {"about": "log₁₀ of rates in s⁻¹ over one saddle at one site, by harmonic transition-state theory. Each takes its method's energies, and r²SCAN+rVV10's quantum vibrations of the atoms that the zero-point terms cover, with those under 50 cm⁻¹ raised to that. The spread is that of the methods with dispersion. It isn't the whole error, since tunnelling, other paths, anharmonic motion and the other atoms' entropy are left out. None is given where a barrier is too low for the theory, or from a molecule that the method binds by under 3kT. They haven't been checked against measurements, and aren't rates of growth or etching.", "tables": [{"of": "From the gas over saddle 1. It's for a free site and an ideal gas at 1 Torr, and holds while adsorbed molecules mostly desorb again. None is given where they would mostly fill the site.", "rates": [{"celsius": 300, "log10_per_second": {"r²SCAN+rVV10": -8.1, "CCSD(T) on a cluster": -8.7, "HSE06-D3(BJ)": -7.0, "rev-vdW-DF2": -6.8, "RPBE": -11.3, "ωB97M-V": -8.7}, "spread_in_decades": 1.9}, {"celsius": 400, "log10_per_second": {"r²SCAN+rVV10": -6.4, "CCSD(T) on a cluster": -6.9, "HSE06-D3(BJ)": -5.5, "rev-vdW-DF2": -5.3, "RPBE": -9.1, "ωB97M-V": -6.9}, "spread_in_decades": 1.6}, {"celsius": 500, "log10_per_second": {"r²SCAN+rVV10": -5.1, "CCSD(T) on a cluster": -5.6, "HSE06-D3(BJ)": -4.3, "rev-vdW-DF2": -4.1, "RPBE": -7.5, "ωB97M-V": -5.5}, "spread_in_decades": 1.5}]}, {"of": "From the path's start over saddle 1. The molecule can desorb instead, so this doesn't rank gases by how readily they react.", "rates": [{"celsius": 300, "log10_per_second": {"r²SCAN+rVV10": 0.0, "CCSD(T) on a cluster": -1.8, "HSE06-D3(BJ)": -0.7, "rev-vdW-DF2": 1.7, "RPBE": null, "ωB97M-V": -1.8}, "spread_in_decades": 3.5}, {"celsius": 400, "log10_per_second": {"r²SCAN+rVV10": 2.0, "CCSD(T) on a cluster": 0.5, "HSE06-D3(BJ)": 1.5, "rev-vdW-DF2": 3.5, "RPBE": null, "ωB97M-V": 0.5}, "spread_in_decades": 3.0}, {"celsius": 500, "log10_per_second": {"r²SCAN+rVV10": 3.6, "CCSD(T) on a cluster": 2.3, "HSE06-D3(BJ)": 3.1, "rev-vdW-DF2": 4.9, "RPBE": null, "ωB97M-V": 2.3}, "spread_in_decades": 2.6}]}, {"of": "Backwards from the path's end over saddle 1. The molecule can desorb instead, so this doesn't rank gases by how readily they react.", "rates": [{"celsius": 300, "log10_per_second": {"r²SCAN+rVV10": -2.4, "CCSD(T) on a cluster": -4.2, "HSE06-D3(BJ)": -3.3, "rev-vdW-DF2": -1.1, "RPBE": null, "ωB97M-V": -3.8}, "spread_in_decades": 3.1}, {"celsius": 400, "log10_per_second": {"r²SCAN+rVV10": -0.2, "CCSD(T) on a cluster": -1.7, "HSE06-D3(BJ)": -1.0, "rev-vdW-DF2": null, "RPBE": null, "ωB97M-V": -1.4}}, {"celsius": 500, "log10_per_second": {"r²SCAN+rVV10": null, "CCSD(T) on a cluster": 0.1, "HSE06-D3(BJ)": 0.8, "rev-vdW-DF2": null, "RPBE": null, "ωB97M-V": 0.4}}]}]}, "notes": ["Where two minima follow each other on the path, the saddle between them wasn't located. They can differ in conformation or in bonding."], "states": {"about": "All of these are r²SCAN+rVV10's, unless a key names another method. An atom's number is its place in the cell, and a bonded neighbour is any atom within about 1.3 times the sum of the covalent radii, which at a saddle can be a mere contact. Energies count from the surface before the step, with any arriving gas far away. An imaginary wavenumber is from DFT's curvature along a direction that the optimiser's model gave, so its size is a lower limit. Stiff vibrations are the harmonic ones above 1300 cm⁻¹, of the atoms around the reacting bonds alone. Bader's charges are left out where their basins were doubtful, and on a slab with covalent bonds between like atoms, where their signs can mislead. Löwdin's are on another scale, and are too positive by the electrons that their orbitals miss, as their mean shows. A slab's gap and edges are those of the whole thin slab at its k-points, surface states and underside included, so they aren't the material's own. Those points omit Γ, so they can overstate even the slab's gap, and serve only to compare states. Where a molecule has no bound empty level, its LUMO is a state of its box. The dipole is the whole cell's, and is positive where its positive end is on top.", "in_order": [{"state": "the surface before the step", "is": "a minimum", "lengths_Å": {"Ge11–H159": 1.54}, "stiff_vibrations_per_cm": [2048, 2054], "bonded_neighbours_Å": {"Ge11": "H159 1.54, Ge23 2.45, Ge27 2.45, Ge12 2.50", "H159": "Ge11 1.54"}, "loewdin_charges_e": {"Ge11": 0.1, "H159": -0.02, "mean of all atoms": 0.03}, "gap_eV": {"r²SCAN+rVV10": 1.78, "HSE06-D3(BJ)": 2.17}, "band_edges_from_the_vacuum_eV": {"r²SCAN+rVV10": {"highest_filled": -5.12, "lowest_empty": -3.34}, "HSE06-D3(BJ)": {"highest_filled": -5.29, "lowest_empty": -3.12}}, "dipole_e_Å": 0.2}, {"state": "the arriving gas", "is": "a molecule of Ge₂H₆", "lengths_Å": {"H166–Ge162": 3.26, "Ge161–Ge162": 2.4, "Ge161–H166": 1.52}, "stiff_vibrations_per_cm": [2136, 2141, 2145, 2146, 2155, 2156], "bonded_neighbours_Å": {"Ge161": "H168 1.52, H167 1.52, H166 1.52, Ge162 2.40", "Ge162": "H164 1.52, H165 1.52, H163 1.52, Ge161 2.40", "H166": "Ge161 1.52"}, "loewdin_charges_e": {"Ge161": 0.28, "Ge162": 0.28, "H166": -0.04, "mean of all atoms": 0.04}, "homo_lumo_gap_eV": {"r²SCAN+rVV10": 6.99, "HSE06-D3(BJ)": 7.16}}, {"state": "the path's start", "is": "a minimum", "energy_eV": -0.38, "lengths_Å": {"Ge161–Ge11": 4.75, "Ge161–H159": 3.78, "H166–Ge162": 3.28, "Ge161–Ge162": 2.41, "Ge161–H166": 1.53, "Ge11–H159": 1.54}, "stiff_vibrations_per_cm": [2049, 2055, 2104, 2113, 2126, 2133, 2136, 2143], "bonded_neighbours_Å": {"Ge11": "H159 1.54, Ge23 2.45, Ge27 2.45, Ge12 2.49", "H159": "Ge11 1.54", "Ge161": "H167 1.53, H166 1.53, H168 1.53, Ge162 2.41", "Ge162": "H165 1.53, H164 1.53, H163 1.53, Ge161 2.41", "H166": "Ge161 1.53"}, "loewdin_charges_e": {"Ge11": 0.1, "H159": -0.02, "Ge161": 0.25, "Ge162": 0.25, "H166": -0.03, "mean of all atoms": 0.03}, "gap_eV": {"r²SCAN+rVV10": 1.78, "HSE06-D3(BJ)": 2.17}, "dipole_e_Å": 0.2}, {"state": "saddle 1", "is": "a saddle", "energy_eV": 1.25, "lengths_Å": {"Ge161–Ge11": 4.26, "Ge161–H159": 3.08, "H166–Ge162": 2.18, "Ge161–Ge162": 2.66, "Ge161–H166": 1.57, "Ge11–H159": 1.54}, "angles_deg": {"Ge162–Ge161–Ge11": 134, "H166–Ge161–Ge11": 171, "H159–Ge11–Ge161": 32, "Ge162–Ge161–H159": 144, "H166–Ge161–H159": 157, "Ge11–H159–Ge161": 132, "Ge161–Ge162–H166": 36, "Ge161–H166–Ge162": 89}, "imaginary_wavenumber_per_cm": 278, "stiff_vibrations_per_cm": [1966, 2002, 2020, 2045, 2053, 2105, 2132, 2143], "bonded_neighbours_Å": {"Ge11": "H159 1.54, Ge27 2.45, Ge23 2.45, Ge12 2.49", "H159": "Ge11 1.54", "Ge161": "H167 1.56, H168 1.56, H166 1.57, Ge162 2.66", "Ge162": "H164 1.53, H165 1.53, H163 1.53, Ge161 2.66", "H166": "Ge161 1.57"}, "loewdin_charges_e": {"Ge11": 0.1, "H159": -0.02, "Ge161": 0.04, "Ge162": 0.44, "H166": 0.0, "mean of all atoms": 0.03}, "gap_eV": {"r²SCAN+rVV10": 1.78, "HSE06-D3(BJ)": 2.17}, "dipole_e_Å": 0.23}, {"state": "intermediate 1", "is": "a minimum", "energy_eV": 0.94, "lengths_Å": {"Ge161–Ge11": 2.88, "Ge161–H159": 1.68, "H166–Ge162": 1.52, "Ge161–Ge162": 3.78, "Ge161–H166": 2.95, "Ge11–H159": 1.75}}, {"state": "intermediate 2", "is": "a minimum", "energy_eV": 0.89, "lengths_Å": {"Ge161–Ge11": 2.85, "Ge161–H159": 1.66, "H166–Ge162": 1.52, "Ge161–Ge162": 5.24, "Ge161–H166": 3.86, "Ge11–H159": 1.79}}, {"state": "saddle 2", "is": "a saddle", "energy_eV": 0.89, "lengths_Å": {"Ge161–Ge11": 2.75, "Ge161–H159": 1.6, "H166–Ge162": 1.52, "Ge161–Ge162": 5.65, "Ge161–H166": 4.26, "Ge11–H159": 1.98}, "angles_deg": {"Ge162–Ge161–Ge11": 102, "H166–Ge161–Ge11": 107, "H159–Ge11–Ge161": 35, "Ge162–Ge161–H159": 145, "H166–Ge161–H159": 152, "Ge11–H159–Ge161": 100, "Ge161–Ge162–H166": 20, "Ge161–H166–Ge162": 153}, "imaginary_wavenumber_per_cm": 35, "stiff_vibrations_per_cm": [1809, 1942, 1962, 2050, 2139, 2157, 2164, 2166], "bonded_neighbours_Å": {"Ge11": "Ge27 2.46, Ge23 2.46, Ge12 2.51, Ge161 2.75", "H159": "Ge161 1.60", "Ge161": "H167 1.57, H168 1.57, H159 1.60, Ge11 2.75", "Ge162": "H166 1.52, H164 1.52, H165 1.52, H163 1.53", "H166": "Ge162 1.52"}, "loewdin_charges_e": {"Ge11": 0.19, "H159": -0.01, "Ge161": 0.07, "Ge162": 0.35, "H166": -0.04, "mean of all atoms": 0.03}, "gap_eV": {"r²SCAN+rVV10": 1.77, "HSE06-D3(BJ)": 2.16}, "dipole_e_Å": 0.11}, {"state": "the path's end", "is": "a minimum", "energy_eV": -0.5, "lengths_Å": {"Ge161–Ge11": 2.41, "Ge161–H159": 1.52, "H166–Ge162": 1.52, "Ge161–Ge162": 5.86, "Ge161–H166": 4.49, "Ge11–H159": 3.26}, "stiff_vibrations_per_cm": [2043, 2120, 2137, 2138, 2141, 2156, 2165, 2165], "bonded_neighbours_Å": {"Ge11": "Ge161 2.41, Ge23 2.45, Ge27 2.45, Ge12 2.50", "H159": "Ge161 1.52", "Ge161": "H159 1.52, H167 1.52, H168 1.53, Ge11 2.41", "Ge162": "H166 1.52, H164 1.52, H165 1.52, H163 1.53", "H166": "Ge162 1.52"}, "loewdin_charges_e": {"Ge11": 0.01, "H159": -0.03, "Ge161": 0.28, "Ge162": 0.35, "H166": -0.04, "mean of all atoms": 0.03}, "gap_eV": {"r²SCAN+rVV10": 1.78, "HSE06-D3(BJ)": 2.17}, "dipole_e_Å": 0.21}, {"state": "the surface after the step", "is": "a minimum", "lengths_Å": {"Ge161–Ge11": 2.42, "Ge161–H159": 1.53, "Ge11–H159": 3.27}, "stiff_vibrations_per_cm": [2044, 2116, 2133, 2136], "bonded_neighbours_Å": {"Ge11": "Ge161 2.42, Ge23 2.45, Ge27 2.45, Ge12 2.50", "H159": "Ge161 1.53", "Ge161": "H167 1.53, H159 1.53, H168 1.53, Ge11 2.42"}, "loewdin_charges_e": {"Ge11": 0.01, "H159": -0.03, "Ge161": 0.28, "mean of all atoms": 0.03}, "gap_eV": {"r²SCAN+rVV10": 1.78, "HSE06-D3(BJ)": 2.17}, "band_edges_from_the_vacuum_eV": {"r²SCAN+rVV10": {"highest_filled": -5.11, "lowest_empty": -3.33}, "HSE06-D3(BJ)": {"highest_filled": -5.29, "lowest_empty": -3.12}}, "dipole_e_Å": 0.2}, {"state": "the leaving gas", "is": "a molecule of GeH₄", "lengths_Å": {"H166–Ge162": 1.52}, "stiff_vibrations_per_cm": [2165, 2174, 2175, 2177], "bonded_neighbours_Å": {"Ge162": "H163 1.52, H166 1.52, H165 1.52, H164 1.52", "H166": "Ge162 1.52"}, "loewdin_charges_e": {"Ge162": 0.39, "H166": -0.04, "mean of all atoms": 0.04}, "homo_lumo_gap_eV": {"r²SCAN+rVV10": 8.5, "HSE06-D3(BJ)": 8.67}}]}, "structures": {"about": "Positions in Å of the reacting groups and the atoms that hold them, with the vacuum along +z. The slab is periodic in its plane, so two bonded atoms may be printed a cell apart. The minima and saddles are r²SCAN+rVV10's.", "the path's start": "Ge11 8.76 8.00 15.34; Ge12 11.25 8.00 15.33; Ge23 8.13 6.00 14.08; Ge27 8.12 10.00 14.07; H159 8.23 8.01 16.78; Ge161 6.00 5.21 18.01; Ge162 6.02 2.79 18.01; H163 6.01 2.26 16.58; H164 7.27 2.27 18.71; H165 4.79 2.25 18.73; H166 4.76 5.74 18.71; H167 7.24 5.75 18.72; H168 6.00 5.74 16.58", "saddle 1": "Ge11 8.77 8.01 15.33; Ge12 11.26 8.00 15.33; Ge23 8.12 6.00 14.08; Ge27 8.12 10.00 14.07; H159 8.24 8.02 16.78; Ge161 6.27 6.20 18.28; Ge162 5.80 3.69 19.02; H163 6.47 2.76 18.01; H164 6.40 3.47 20.41; H165 4.31 3.40 19.06; H166 5.31 5.77 19.44; H167 7.54 5.39 18.65; H168 5.70 5.35 17.11", "saddle 2": "Ge11 8.75 8.00 15.34; Ge12 11.26 8.00 15.33; Ge23 8.12 5.99 14.06; Ge27 8.11 10.00 14.06; H159 8.62 8.92 17.09; Ge161 7.72 7.85 17.88; Ge162 6.00 2.47 18.08; H163 6.00 2.16 16.59; H164 7.25 1.87 18.72; H165 4.75 1.87 18.71; H166 6.00 3.98 18.28; H167 8.57 6.58 17.51; H168 6.60 7.71 16.78", "the path's end": "Ge11 8.75 8.00 15.35; Ge12 11.24 8.00 15.33; Ge23 8.12 6.00 14.06; Ge27 8.12 10.00 14.07; H159 8.36 9.25 18.34; Ge161 7.90 7.99 17.60; Ge162 6.01 2.47 18.08; H163 6.00 2.17 16.58; H164 7.26 1.86 18.70; H165 4.77 1.86 18.71; H166 6.01 3.97 18.29; H167 8.40 6.76 18.36; H168 6.37 7.97 17.58"}, "run_times": ["relaxations with the learned potential PET-MAD and D3(BJ) (160 atoms): 31 s on 8 vCPUs (AMD EPYC).", "search for the step's paths with the learned potential PET-MAD and D3(BJ) (168 atoms): 5,275 s on 16 vCPUs (AMD EPYC).", "r²SCAN+rVV10 relaxation in our DFT code, with the learned potential PET-MAD choosing the steps, 5 runs (160 to 168 atoms): 102 to 249 s each on 16 vCPUs (AMD EPYC, Intel Xeon).", "r²SCAN+rVV10 single point in our DFT code, with a search for lower electronic states, 11 runs (160 to 168 atoms): 237 to 821 s each on 16 vCPUs (AMD EPYC, Intel Xeon, Intel Xeon 6975P-C).", "r²SCAN+rVV10 relaxation of a molecule in our DFT code, with the learned potential PET-MAD choosing the steps, 2 runs (5 to 8 atoms): 21 to 24 s each on 8 vCPUs (AMD EPYC, AMD EPYC 9755).", "r²SCAN+rVV10 single point of a molecule in our DFT code, with a search for lower electronic states, 2 runs (5 to 8 atoms): 20 to 36 s each on 8 vCPUs (AMD EPYC, AMD EPYC 9755).", "r²SCAN+rVV10 search for saddles and their ends in our DFT code, with the learned potential PET-MAD choosing the steps (168 atoms): 7,392 s on 16 vCPUs (AMD EPYC).", "rev-vdW-DF2 single point of a molecule in our DFT code, with a search for lower electronic states, 2 runs (5 to 8 atoms): 14 to 19 s each on 8 vCPUs (AMD EPYC, Intel Xeon).", "RPBE single point of a molecule in our DFT code, with a search for lower electronic states, 2 runs (5 to 8 atoms): 6 to 11 s each on 8 vCPUs (AMD EPYC, Intel Xeon).", "HSE06-D3(BJ) single point of a molecule in our DFT code, with a search for lower electronic states, 2 runs (5 to 8 atoms): 18 to 27 s each on 8 vCPUs (AMD EPYC, Intel Xeon).", "ωB97M-V single point of a molecule in our DFT code, with a search for lower electronic states, 2 runs (5 to 8 atoms): 39 to 75 s each on 8 vCPUs (AMD EPYC, Intel Xeon).", "rev-vdW-DF2 single point in our DFT code, with a search for lower electronic states (160 atoms): 142 s on 16 vCPUs (AMD EPYC).", "RPBE single point in our DFT code, with a search for lower electronic states (160 atoms): 141 s on 16 vCPUs (AMD EPYC).", "HSE06-D3(BJ) single point in our DFT code, with a search for lower electronic states (160 atoms): 40 s on one H200.", "ωB97M-V single point in our DFT code, with a search for lower electronic states (160 atoms): 113 s on one H200.", "rev-vdW-DF2 single points on 5 structures in our DFT code, with a search for lower electronic states (168 atoms): 2,273 s on 16 vCPUs (Intel Xeon).", "RPBE single points on 5 structures in our DFT code, with a search for lower electronic states (168 atoms): 1,323 s on 16 vCPUs (AMD EPYC).", "a run of our DFT code that needed more memory, 2 runs (163 atoms): 754 to 1,053 s each on 16 vCPUs (AMD EPYC, Intel Xeon 6975P-C).", "HSE06-D3(BJ) single points on 5 structures in our DFT code, with a search for lower electronic states (168 atoms): 8,422 s on 32 vCPUs (AMD EPYC 9755).", "ωB97M-V single points on 5 structures in our DFT code, with a search for lower electronic states (168 atoms): 22,843 s on 32 vCPUs (Intel Xeon).", "r²SCAN+rVV10 force constants by finite differences in our DFT code, 6 runs (160 to 168 atoms): 910 to 6,596 s each on 16 vCPUs (AMD EPYC, Intel Xeon).", "r²SCAN+rVV10 force constants by finite differences in our DFT code, 2 runs (5 to 8 atoms): 93 to 106 s each on 8 vCPUs (AMD EPYC, Intel Xeon).", "single points of a molecule or a capped cluster in HSE06-D3(BJ), ωB97M-V, r²SCAN+rVV10, in a triple-zeta basis, in our DFT code, 8 runs (5 to 22 atoms): 7 to 56 s each on 8 vCPUs (AMD EPYC, Intel Xeon).", "CCSD(T) of a molecule or a capped cluster in a triple-zeta basis, with MP2 in a quadruple-zeta one, in our DFT code, 2 runs (14 to 17 atoms): 45 to 105 s each on 16 vCPUs (AMD EPYC, Intel Xeon 6975P-C).", "CCSD(T) of a molecule or a capped cluster in a triple-zeta basis, with MP2 in a quadruple-zeta one, in our DFT code, 2 runs (5 to 8 atoms): 12 to 20 s each on 8 vCPUs (AMD EPYC, Intel Xeon).", "CCSD(T) of a molecule or a capped cluster in a triple-zeta basis, with MP2 in a quadruple-zeta one, in our DFT code, 4 runs (22 atoms): 117 to 241 s each on 32 vCPUs (AMD EPYC 9755, Intel Xeon)."]}